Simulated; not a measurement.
{"series": "Cl in place of Si at the grain boundaries of TiSi2 (C54)", "what_changes": "the boundary", "about": "These values are gathered from the members' own records, and the series may have further members that aren't given here. A pair of members is compared in the methods that have both. The methods disagree on it if two put it in opposite orders, each by more than any stated margin, and it's otherwise too close to tell if one is within that margin. Signs are counted likewise. A percentage is null where the mean size is within the margin. Agreement between methods doesn't show that they're right.", "quantities": [{"quantity": "segregation energy, in eV: the guest's lowest form at the boundary less its lowest in the bulk, so negative where it's bound", "methods_and_checks": ["r²SCAN relaxations, from a learned potential's search, with the other methods as single points on those structures, scaled to their own lattices. They're at 0 K, with one guest in a small periodic cell. A guest is kept to its named sort of site, in the bulk too, though it may prefer another. In our tests on 6 cases in conducting compounds, twice the area moved the lowest segregation energy by 0.03 eV on average (3% of the mean size, and at most 0.05 eV), and the change in the work of separation by 0.02 eV on average (2% of the mean size, and at most 0.03 eV). Harder searches on other potentials found a form over 0.05 eV lower, in the bulk or at the boundary, in 1 of 20 random cases, and on the faces in 1 of 20. The wider cells were of NiAl, RuAl and TiN, the searches were in those, ZrN and TaN, and neither had a silicide or an antisite. Too few measurements could be compared to pass or fail our segregation energies in conducting compounds. Against the only one, a loosely measured free energy in NiAl, r²SCAN bound the guest too strongly, by 438% of the measured size."], "members": [{"member": "(011) twin boundary", "r²SCAN": -0.11, "PBEsol": -0.04, "RPBE": -0.1}, {"member": "(101) twin boundary", "r²SCAN": 0.05, "PBEsol": 0.07, "RPBE": 0.01}, {"member": "(131) twin boundary", "r²SCAN": -0.36, "PBEsol": -0.28, "RPBE": -0.37}, {"member": "(113) twin boundary", "r²SCAN": -0.94, "PBEsol": -0.75, "RPBE": -0.9}], "agreement": {"margin": 0.05, "all methods": {"on_each_member's_sign": {"agree": 2, "disagree": 0, "too_close_to_tell": 2}, "on_each_pair's_order": {"agree": 6, "disagree": 0}}, "PBEsol against r²SCAN": {"on_each_member's_sign": {"agree": 2, "disagree": 0, "too_close_to_tell": 2}, "on_each_pair's_order": {"agree": 6, "disagree": 0}, "mean_difference": 0.09, "mean_absolute_difference_as_percent_of_the_mean_size": 24.7, "mean_absolute_difference_in_changes_between_members_as_percent_of_their_mean_size": 16.1}, "RPBE against r²SCAN": {"on_each_member's_sign": {"agree": 3, "disagree": 0, "too_close_to_tell": 1}, "on_each_pair's_order": {"agree": 6, "disagree": 0}, "mean_difference": 0.0, "mean_absolute_difference_as_percent_of_the_mean_size": 6.8, "mean_absolute_difference_in_changes_between_members_as_percent_of_their_mean_size": 8.1}}}, {"quantity": "change in the ideal work of separation, in eV for each guest, when the boundary is parted into two free faces, with the guest in its lowest form on or just under either face", "methods_and_checks": ["r²SCAN relaxations, from a learned potential's search, with the other methods as single points on those structures, scaled to their own lattices. They're at 0 K, with one guest in a small periodic cell. A guest is kept to its named sort of site, in the bulk too, though it may prefer another. In our tests on 6 cases in conducting compounds, twice the area moved the lowest segregation energy by 0.03 eV on average (3% of the mean size, and at most 0.05 eV), and the change in the work of separation by 0.02 eV on average (2% of the mean size, and at most 0.03 eV). Harder searches on other potentials found a form over 0.05 eV lower, in the bulk or at the boundary, in 1 of 20 random cases, and on the faces in 1 of 20. The wider cells were of NiAl, RuAl and TiN, the searches were in those, ZrN and TaN, and neither had a silicide or an antisite. Too few measurements could be compared to pass or fail our changes to cohesion in conducting compounds. r²SCAN had the right sign for 0 of 2 guests that mechanical tests find to strengthen NiAl's boundaries, or for 2 of 2 with the guest left where the cut finds it. No other compound was checked."], "members": [{"member": "(011) twin boundary", "r²SCAN": -3.96, "PBEsol": -3.83, "RPBE": -3.97}, {"member": "(101) twin boundary", "note": "The host's moves on the faces count from a stored cell, which moves by up to 0.6 Å with no guest. In r²SCAN, on the faces, the cell without the guest is magnetic, which may be an artefact.", "r²SCAN": -3.86, "PBEsol": -3.26, "RPBE": -3.7}, {"member": "(131) twin boundary", "r²SCAN": -3.3, "PBEsol": -2.9, "RPBE": -3.29}, {"member": "(113) twin boundary", "note": "Relaxed again without the guest, the host of the lowest form on the faces ends in another form, 0.46 eV below the clean parted cell in r²SCAN. The guest's energies there count from that host. If it takes that form only once the guest has gone, they're too high by as much. Relaxed again without the guest, the host of the form that the cut leaves ends in another form, 0.21 eV below the clean parted cell in r²SCAN. The guest's energies there count from that host. If it takes that form only once the guest has gone, they're too high by as much. So its faces are metastable, and the value of a guest that disturbs them is unsure by up to about 0.5 eV. ", "r²SCAN": -3.02, "PBEsol": -2.9, "RPBE": -3.04}], "agreement": {"margin": 0.05, "all methods": {"on_each_member's_sign": {"agree": 4, "disagree": 0}, "on_each_pair's_order": {"agree": 5, "disagree": 0, "too_close_to_tell": 1}}, "PBEsol against r²SCAN": {"on_each_member's_sign": {"agree": 4, "disagree": 0}, "on_each_pair's_order": {"agree": 5, "disagree": 0, "too_close_to_tell": 1}, "mean_difference": 0.312, "mean_absolute_difference_as_percent_of_the_mean_size": 8.8, "mean_absolute_difference_in_changes_between_members_as_percent_of_their_mean_size": 50.6}, "RPBE against r²SCAN": {"on_each_member's_sign": {"agree": 4, "disagree": 0}, "on_each_pair's_order": {"agree": 6, "disagree": 0}, "mean_difference": 0.035, "mean_absolute_difference_as_percent_of_the_mean_size": 1.4, "mean_absolute_difference_in_changes_between_members_as_percent_of_their_mean_size": 16.6}}}]}